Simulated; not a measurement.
{"formula": "Ba3Pt2Sn3", "space_group": "Cmcm", "property": "Bader charges", "method": {"name": "r²SCAN, with Bader's analysis of the density", "program": "our DFT code", "known_error": "In our tests on over 100 crystals, our DFT code's and VASP's mean charges of an element differed by 0.01 e in the median, and by about 0.3 e at most, in perchlorates, where our DFT code's match a calculation with all the electrons."}, "notes": ["Sites are numbered by element in the order of the structure's list, and are given only where an element's atoms differ by 0.05 e or more.", "A Bader charge is not an oxidation state: in a salt it's usually smaller, and in an alloy it also counts how the atoms share the space.", "Our own script averages the atoms' charges, and gives any maximum of the density on a bond between two like atoms of a non-metal or metalloid to those atoms.", "Electrons between the atoms, as in an electride, count as an atom's unless the density has a maximum there.", "The values leave out spin–orbit coupling."], "structure": {"cell": {"a": 4.702, "b": 12.256, "c": 17.08}, "sites": [["Ba", "4c", 0, 0.1546, 0.25], ["Ba", "8f", 0, 0.4517, 0.1068], ["Pt", "8f", 0, 0.2546, 0.6092], ["Sn", "4c", 0, 0.8545, 0.25], ["Sn", "8f", 0, 0.1763, 0.0406]], "relaxed_in": "r²SCAN", "starting_structure": "a calculated one from the Alexandria database"}, "values": {"mean_charges_e": {"Ba": 1.22, "Pt": -1.4, "Sn": -0.28}, "charges_of_unlike_sites_e": {"Sn1": -0.78, "Sn2": -0.03}, "mean_basin_volumes_Å3": {"Ba": 29.3, "Pt": 30.4, "Sn": 32.4}}, "ground_state": {"method": "r²SCAN", "program": "our DFT code", "energy_above_hull_meV_per_atom": 91, "magnetic_order": "none"}, "run_times": {"this_property": ["Our DFT code, r²SCAN single point with Bader charges (16 atoms, 192 k-points): 13 s on 16 vCPUs (AMD EPYC)."]}}